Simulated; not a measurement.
{"formula": "Mo2SeS3", "space_group": "P-6m2", "property": "Seebeck coefficient against doping and temperature", "of": {"carriers": "electrons"}, "method": {"name": "Boltzmann equation at a constant relaxation time, on HSE06's bands with spin–orbit coupling, as our own script fitted them to its levels and r²SCAN's", "program": "The DFT code and BoltzTraP2 26.3.1", "known_error": "In our tests on 16 doped crystals with gaps under 1 eV in r²SCAN, it missed 66 measured coefficients by 20 μV/K in the median, and nine in ten by under 70."}, "notes": ["BoltzTraP2 interpolated the bands from 46 k-points that symmetry leaves distinct, and misses further points near the edges by about 15 meV.", "Each mass is that of one parabolic band with as many electrons and the same conductivity or Seebeck coefficient. Those are of the electrons alone, and count the undoped crystal's own among them.", "While one sign of carrier conducts, the coefficient depends on how the relaxation time changes with energy, and not on its length. The second set of values has scattering in proportion to the density of states, which in doped crystals missed measurements by more, nearly always falling short, and sometimes had the wrong sign.", "The highest power factor is sought among the dopings of 10¹⁷ to 10²¹ per cm³ that give the coefficient the carriers' own sign, and leave the Fermi level within 0.5 eV of the gap.", "Doping only moves the Fermi level in the static crystal's bands, which is crude at 10²¹ per cm³. Phonon drag and polarons are left out, and whether the crystal can be so doped or so heated isn't calculated."], "caution": "Some of these results are doubtful; see the notes after them.", "values": {"seebeck_coefficient_microvolt_per_K": null}, "structure": {"cell": {"a": 3.204, "c": 25.206}, "sites": [["Mo", "1a", 0, 0, 0], ["Mo", "1b", 0, 0, 0.5], ["Mo", "2h", "1/3", "2/3", 0.2456], ["Se", "2h", "1/3", "2/3", 0.4328], ["S", "2g", 0, 0, 0.1843], ["S", "2g", 0, 0, 0.307], ["S", "2h", "1/3", "2/3", 0.0613]], "relaxed_in": "r²SCAN+rVV10", "starting_structure": "a calculated one from the Alexandria database"}, "ground_state": {"method": "r²SCAN+rVV10", "program": "dft", "energy_above_hull_meV_per_atom": 9, "magnetic_order": "none"}, "notes_on_the_results": {"notes": ["The interpolation misses further points near the edges by about 15 meV, which is more than our check allows. So the figures are only a guide, and aren't counted as this crystal's values.", "The bands are r²SCAN's, corrected by a fit to HSE06's own levels at 35 k-points. Near the edges the fit misses a point that is left out of it by about 4 meV, on average.", "The bands have a gap of 1.11 eV, against a gap of 0.86 eV in r²SCAN with spin–orbit coupling.", "Within 0.3 eV of their bottom, the conduction bands have minima at K (2 valleys, with one spin), at H (2 valleys, shared by 3 bands of one spin), at K (2 valleys, 0.02 eV higher) and at a point near k = (0.18, 0.17, 0) (6 valleys, 0.24 eV higher). Here k is in the reciprocal axes of the conventional cell. Valleys with a barrier of under 15 meV between them count as one. Where the coupling parts the spins, a valley that is named for a point may lie beside it.", "The undoped crystal's own electrons and holes change the coefficient by 10 μV/K or more up to 10¹⁸ per cm³ at 900 K, and the second set's often at heavier doping and lower temperature too. Those values hang on the gap, and on giving electrons and holes the same relaxation time.", "The undoped values hang on the gap, and the coefficient above all on the assumption that electrons and holes have the same relaxation time. At 600 and 900 K the two sets disagree even in its sign, so the bands alone don't settle it. At 600 K they hold only for a perfect crystal, since a real one's defects can outnumber so few carriers. At 600 K the coefficient can be tens of μV/K off, since the sums count no state over 18 kT from the Fermi level. At 300 K the gap is too wide for the sums to give them.", "The values without an axis are for grains of all orientations side by side. It can conduct under 5% as well along c as it does at best, so the coefficient there is of little use, and a few carriers of the other sign can set it.", "The remaining notes are on the crystal's structure and ground state.", "The crystal's relaxation began in space group P3m1 with 12 atoms in the primitive cell, and ended within 0.03 Å of the higher symmetry of space group P-6m2.", "At its size, the gap in r²SCAN+rVV10 is typically 20 to 40% too narrow, by our tests, and can be under half the real one."]}, "run_times": {"this_property": ["r²SCAN single point, 2 runs (12 atoms): 6 s (49 k-points) and 17 s (288 k-points) on 4 vCPUs (AMD EPYC).", "r²SCAN single point with band energies (12 atoms, 200 k-points, bands at 91 k-points): 9 s on 16 vCPUs (AMD EPYC).", "r²SCAN single point with band energies (12 atoms, 200 k-points, bands at 13 k-points): 15 s on 4 vCPUs (AMD EPYC).", "r²SCAN+SOC single point with band energies, 5 runs (12 atoms, 162 k-points): from 16 s (bands at 4 k-points) to 38 s (bands at 50 k-points) on 16 vCPUs, summing to 1.8 min.", "Gaussian-process model of a hybrid's correction to the bands, 3 runs: 1 to 2 s each on 4 vCPUs (Intel Xeon), summing to 4 s.", "HSE06+SOC single point with band energies, 2 runs (12 atoms, 25 k-points, light settings): 3.3 min (bands at 12 k-points) and 3.7 min (bands at 18 k-points) on 16 vCPUs (AMD EPYC).", "BoltzTraP2, band interpolation and Boltzmann transport (12 atoms, 22 bands, 46 irreducible k-points): 6 s on 4 vCPUs (Intel Xeon).", "BoltzTraP2, band interpolation and search for valleys (12 atoms, 22 bands, 46 irreducible k-points): 3 s on 4 vCPUs (Intel Xeon).", "Together these used 2.4 vCPU-hours."]}}